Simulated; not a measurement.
{"property": "core-level binding energies and their shifts (XPS)", "surface": "α-cristobalite SiO₂(101) with 2.4 OSiMe₃ and 2.4 OH per nm²", "species": "W(NtBu)2(NMe2)2 (bis(tert-butylimido)bis(dimethylamido)tungsten), adsorbed whole. No atom of it is within bonding distance of the surface, and it has no ordinary hydrogen bond.", "structure_from": "r²SCAN+rVV10 in our DFT code relaxed it, after a search with a learned potential. It's the lowest structure found in which the adsorbate stays whole, and its reactions, which may lead lower, weren't searched for. In that functional it lies at -0.83 eV from the clean slab and the free adsorbate.", "series": ["Core levels after adsorption of compounds of W on α-cristobalite SiO₂(101) with 2.4 OSiMe₃ and 2.4 OH per nm², changing the ligands", "Core levels after adsorption of W(NtBu)2(NMe2)2 on the metals, nitrides and oxides that meet in selective deposition, changing the surface", "Core levels after adsorption of W(NtBu)2(NMe2)2 on α-cristobalite SiO₂(101), changing how the surface is ended"], "slab": "The slab was cut from the bulk crystal, with two sheets of tetrahedra. Its lowest layers are held at the bulk's places, and their cut bonds are capped with H. Its top was annealed with the learned potential PET-MAD-S 1.6, and r²SCAN+rVV10 then chose among several forms. SiMe₃ took the place of H in half of the silanols. Here its cell has 64 O, 36 Si, 78 H, 24 C, W and 4 N in all, on 1.63 nm², which makes 0.61 of the added species per nm². The groups are crowded, and this is one of several ways to place them.", "definition": "A binding energy is the energy that takes one electron out of that atom's core shell, with the other electrons relaxed and the nuclei held, as in the main line of an X-ray photoelectron spectrum (XPS). It counts from the clean face's vacuum level, with the substrate's own lines held where they are on the clean face, as spectra are aligned in practice. A measured spectrum counts from the sample's Fermi level, and so lies several eV lower, so it's the distances between the lines here, the substrate's included, that compare with one. A shift is this line less the other, so that a positive one is a higher binding energy. Its initial-state part is the change in the depth of the shell's Kohn–Sham level without a hole, and its final-state part is the rest, which is negative where the hole is better screened. Satellites, multiplets and vibrations are left out.", "method": "Plane-wave PAW DFT in VASP 6.6.1, in r²SCAN, HSE06 and PBEsol, all on that one structure, with a cutoff of 450 eV, real-space projectors, Gaussian smearing of 0.05 eV, the Γ point, and the Coulomb kernel cut off across the vacuum. The PAW files are O, Si_GW, H, C, W_sv_GW and N_GW. Each energy is the difference of two self-consistent total energies, with and without the hole (ΔSCF). The hole is spherical and has no spin, and the rest of the core is frozen. The runs have no spin. The electron leaves the slab. Our own classical correction turns the thin slab, with a hole in every cell, into a thick solid with one hole. It treats the hole as a charge in a layered dielectric (after Komsa and Pasquarello, Phys. Rev. Lett. 110, 095505, 2013), whose permittivity is the slab's own answer to a field in r²SCAN. With a hole the bands' fillings are held, with few or no empty bands, so VASP's warnings of too few bands and of their order are expected. The energy is minimised until a step gains under 3 meV, or for at most 16 steps (twice, if those still gain over 30), in PBEsol from the ground state's orbitals, and then in each other functional from the last one's. That aims at the state which grows out of the ground state, though where the hole pulls an empty level down, electrons can drift into it. Charges are Bader's, from critic2, and count the hole's own. They're only a rough guide to a shift, since a hole makes its atom's basin swell, and the border between two atoms of one element moves easily. So a species' gain of Bader electrons overstates what the hole draws from the slab, most of all where its atom is bonded to the surface. A bond here is a distance within about 0.4 Å of the sum of two covalent radii.", "scale": "The calculation gives only differences, so each functional is made to match one measured line of each element, which no shift depends on: W 4f7/2 at 31.4 eV from the Fermi level in tungsten (as given by the X-Ray Data Booklet), with HSE06 made to match r²SCAN on a smaller cell of it; N 1s at 405.52 eV in NH3 gas (as given by Jana and Herbert, 2023); C 1s at 290.84 eV in CH4 gas (as given by Wang and Chong, 2025); O 1s at 539.9 eV in H2O gas (as given by Ozaki et al., 2016); Si 2p3/2 at 107.1 eV in SiH4 gas (our estimate from the 107.3 eV that Ozaki et al., 2016 give for Si 2p, which we take for the doublet's centre).", "known_errors": "Our lab check was on OH, water and small molecules on oxides, half of them on TiO₂. r²SCAN missed 14 measured shifts between two lines of one element in one sample by 0.30 eV on average, or 11% of their mean size (HSE06 by 0.31 eV and PBEsol by 0.29 eV), and by 1.1 at most, and had the right sign in 14 of the 14 of 0.2 eV or more. It missed 4 distances between lines of unlike elements by 0.34 eV on average, or 0.16% (HSE06 by 0.26 eV and PBEsol by 0.53 eV), and by 0.5 at most. That met our own marks. It had no case like this one, with such a species on this sort of substrate, so these values' errors may be larger. A transition metal's own line in a compound is less sure: r²SCAN missed 6 measured shifts of Ti, Cr, Fe and Co between gases by 0.45 eV on average, or 18% (HSE06 by 0.30 eV). The scale of W is set in a metallic crystal, and carries over to other materials less well. On such scales r²SCAN's binding energies of gases were off from measurements by -0.1 to +0.1 eV for Sn, -1.2 to -0.3 eV for Ti, -1.1 to -0.3 eV for Cr, +0.3 to +0.4 eV for Fe and +0.2 to +0.9 eV for Co (at most 0.3%), and no other element was tested. A distance between such a line and another element's has that error too, and shifts between like compounds should be surer. On the molecules by which we chose the PAW files, r²SCAN's shifts differed on average from those of all-electron PySCF, whose whole core relaxes, by 0.07 eV for W (1%; 4 molecules; 0.03 eV in the final-state part alone), 0.04 eV for N (1%; 8 molecules; 0.02 eV in the final-state part alone), 0.05 eV for C (1%; 10 molecules; 0.03 eV in the final-state part alone), 0.03 eV for O (2%; 8 molecules; 0.05 eV in the final-state part alone) and 0.18 eV for Si (7%; 6 molecules; 0.11 eV in the final-state part alone). In tests on a few insulators and semiconductors, a line moved by 0.03 eV on average and 0.16 at most with the holes twice as far apart, at the same coverage (21 holes, in PBEsol); by 0.03 eV on average and 0.10 at most with a thicker slab (9 holes, in PBEsol); by 0.01 eV on average and 0.08 at most with a finer k-mesh (15 holes, in PBEsol); by 0.03 eV on average and 0.13 at most with a cutoff of 600 eV and exact projectors (9 holes, in r²SCAN). Between our thin slabs of one compound, the distance of the substrate's own lines from each other varies by up to about 0.4 eV (0.7 in SrTiO₃). No shift of a surface species from a free molecule was checked against measurements, and such a one also has the error of the face's vacuum level. The lines are for this coverage, and include the field of the species in the other cells. In three PBEsol tests outside metals, a quarter of the coverage moved a line by 0.14 to 0.37 eV, or 14 to 27% of the species' change to the vacuum level. A line also depends on its structure: bonds 0.02 Å shorter moved one molecule's Hf 4f by 0.22 eV.", "substrate": {"about": "Its own lines are of a hole on one atom near the clean slab's middle, which is only 7 Å under its outermost atoms, moved by their initial-state shifts to the mean of that element's atoms there.", "binding_energy_eV": {"Si 2p3/2": {"r²SCAN": 107.84, "HSE06": 107.87, "PBEsol": 107.58}, "O 1s": {"r²SCAN": 537.27, "HSE06": 537.23, "PBEsol": 537.22}}, "electronic_permittivity_in_the_slab's_middle_in_r²SCAN": 2.2, "change_of_the_vacuum_level_from_the_clean_face's_in_r²SCAN_eV": 0.07}, "lines": [{"line": "W 4f7/2", "atom": "W1", "which_is": "W in W(NtBu)2(NMe2)2 (which has no bond to the surface), bonded to 4 N", "atoms_like_it_with_itself": 1, "bond_lengths_ang": {"N": [1.77, 1.77, 1.97, 1.97]}, "height_over_the_clean_face's_outermost_heavy_atom_ang": 1.8, "binding_energy_eV": {"r²SCAN": 37.5, "HSE06": 37.66, "PBEsol": 37.19}, "shifts": [{"from": "free W(NtBu)2(NMe2)2's W bonded to 4 N", "eV": {"r²SCAN": -0.65, "HSE06": -0.65, "PBEsol": -0.68}, "initial-state_part_in_r²SCAN_eV": -0.07, "final-state_part_in_r²SCAN_eV": -0.58}], "in_r²SCAN": {"bader_charge_without_and_with_the_hole_e": [2.41, 2.14], "species'_gain_of_bader_electrons_with_the_hole": 0.05, "correction_for_the_hole's_images_already_included_eV": 2.48}}, {"line": "N 1s", "atom": "N2", "which_is": "N in W(NtBu)2(NMe2)2 (which has no bond to the surface), bonded to 2 C and W", "atoms_like_it_with_itself": 2, "bond_lengths_ang": {"C": [1.45, 1.45], "W": [1.97]}, "height_over_the_clean_face's_outermost_heavy_atom_ang": 0.3, "binding_energy_eV": {"r²SCAN": 402.47, "HSE06": 402.49, "PBEsol": 402.61}, "shifts": [{"from": "free W(NtBu)2(NMe2)2's N bonded to 2 C and W", "eV": {"r²SCAN": -0.85, "HSE06": -0.89, "PBEsol": -0.88}, "initial-state_part_in_r²SCAN_eV": -0.13, "final-state_part_in_r²SCAN_eV": -0.72}], "in_r²SCAN": {"bader_charge_without_and_with_the_hole_e": [-1.26, -1.19], "species'_gain_of_bader_electrons_with_the_hole": 0.05, "range_of_the_like_atoms'_initial-state_shifts_from_this_one_eV": [0.0, 0.11], "correction_for_the_hole's_images_already_included_eV": 2.41}}, {"line": "C 1s", "atom": "C3", "which_is": "C in W(NtBu)2(NMe2)2 (which has no bond to the surface), bonded to 3 H and N", "atoms_like_it_with_itself": 4, "bond_lengths_ang": {"H": [1.09, 1.1, 1.1], "N": [1.45]}, "height_over_the_clean_face's_outermost_heavy_atom_ang": 0.5, "binding_energy_eV": {"r²SCAN": 289.96, "HSE06": 289.98, "PBEsol": 289.89}, "shifts": [{"from": "free W(NtBu)2(NMe2)2's C bonded to 3 H and N", "eV": {"r²SCAN": -0.91, "HSE06": -0.91, "PBEsol": -0.94}, "initial-state_part_in_r²SCAN_eV": -0.12, "final-state_part_in_r²SCAN_eV": -0.79}], "in_r²SCAN": {"bader_charge_without_and_with_the_hole_e": [0.33, -0.79], "species'_gain_of_bader_electrons_with_the_hole": 0.05, "range_of_the_like_atoms'_initial-state_shifts_from_this_one_eV": [-0.25, 0.11], "correction_for_the_hole's_images_already_included_eV": 2.4}}, {"line": "N 1s", "atom": "N4", "which_is": "N in W(NtBu)2(NMe2)2 (which has no bond to the surface), bonded to C and W", "atoms_like_it_with_itself": 2, "bond_lengths_ang": {"C": [1.43], "W": [1.77]}, "height_over_the_clean_face's_outermost_heavy_atom_ang": 3.0, "binding_energy_eV": {"r²SCAN": 401.3, "HSE06": 401.38, "PBEsol": 401.48}, "shifts": [{"from": "free W(NtBu)2(NMe2)2's N bonded to C and W", "eV": {"r²SCAN": -0.76, "HSE06": -0.75, "PBEsol": -0.8}, "initial-state_part_in_r²SCAN_eV": -0.18, "final-state_part_in_r²SCAN_eV": -0.58}], "in_r²SCAN": {"bader_charge_without_and_with_the_hole_e": [-1.25, -1.13], "species'_gain_of_bader_electrons_with_the_hole": 0.05, "range_of_the_like_atoms'_initial-state_shifts_from_this_one_eV": [0.0, 0.19], "correction_for_the_hole's_images_already_included_eV": 2.5}}, {"line": "C 1s", "atom": "C5", "which_is": "C in W(NtBu)2(NMe2)2 (which has no bond to the surface), bonded to N and 3 C", "atoms_like_it_with_itself": 2, "bond_lengths_ang": {"N": [1.43], "C": [1.53, 1.53, 1.53]}, "height_over_the_clean_face's_outermost_heavy_atom_ang": 3.9, "binding_energy_eV": {"r²SCAN": 290.41, "HSE06": 290.5, "PBEsol": 290.49}, "shifts": [{"from": "free W(NtBu)2(NMe2)2's C bonded to N and 3 C", "eV": {"r²SCAN": -0.58, "HSE06": -0.58, "PBEsol": -0.61}, "initial-state_part_in_r²SCAN_eV": -0.09, "final-state_part_in_r²SCAN_eV": -0.49}], "in_r²SCAN": {"bader_charge_without_and_with_the_hole_e": [0.5, -0.63], "species'_gain_of_bader_electrons_with_the_hole": 0.04, "correction_for_the_hole's_images_already_included_eV": 2.61}}, {"line": "C 1s", "atom": "C6", "which_is": "C in W(NtBu)2(NMe2)2 (which has no bond to the surface), bonded to 3 H and C", "atoms_like_it_with_itself": 6, "bond_lengths_ang": {"H": [1.09, 1.09, 1.09], "C": [1.53]}, "height_over_the_clean_face's_outermost_heavy_atom_ang": 3.5, "binding_energy_eV": {"r²SCAN": 289.23, "HSE06": 289.26, "PBEsol": 289.23}, "shifts": [{"from": "free W(NtBu)2(NMe2)2's C bonded to 3 H and C", "eV": {"r²SCAN": -0.63, "HSE06": -0.62, "PBEsol": -0.66}, "initial-state_part_in_r²SCAN_eV": -0.11, "final-state_part_in_r²SCAN_eV": -0.52}], "in_r²SCAN": {"bader_charge_without_and_with_the_hole_e": [0.01, -1.08], "species'_gain_of_bader_electrons_with_the_hole": 0.04, "range_of_the_like_atoms'_initial-state_shifts_from_this_one_eV": [-0.15, 0.1], "correction_for_the_hole's_images_already_included_eV": 2.59}}], "agreement_of_the_functionals": {"shifts_whose_sign_they_agree_on": 6, "shifts_whose_sign_they_disagree_on": 0, "their_mean_span": "0.04 eV, or 5% of the shifts' mean size"}, "clean_face's_top_atoms'_binding_energies_in_r²SCAN_eV": ["C bonded to 3 H and Si, 0.0 Å deep: 289.00", "C bonded to 3 H and Si, 0.8 Å deep: 288.84", "C bonded to 3 H and Si, 1.9 Å deep: 288.60"], "structure": {"about": "In Å, with z along the outward normal. The atoms with lines are numbered, and the rest of the species and the slab's nearest atoms follow.", "cell_ang": [[12.857, 0.0, 0.0], [-2.052, 12.692, 0.0], [0.0, 0.0, 28.0]], "atoms": ["W1 0.00 0.00 0.00", "N2 0.98 -0.72 -1.54", "C3 2.12 -1.60 -1.32", "N4 1.21 0.51 1.18", "C5 2.10 1.17 2.10", "C6 2.30 2.63 1.68", "C -1.26 3.47 0.34", "C -1.90 2.44 -0.59", "C -1.95 2.98 -2.03", "C -3.32 2.14 -0.11", "N -1.14 1.22 -0.57", "H -0.23 3.65 0.04", "H -1.24 3.08 1.36", "H -1.80 4.41 0.33", "H -2.58 3.87 -2.08", "H -0.95 3.24 -2.38", "H -2.37 2.23 -2.70", "H -3.30 1.74 0.91", "H -3.79 1.39 -0.76", "H -3.94 3.04 -0.12", "C 1.49 1.10 3.50", "C 3.44 0.43 2.08", "H 0.52 1.61 3.52", "H 1.33 0.07 3.81", "H 2.15 1.58 4.23", "H 2.68 2.67 0.66", "H 1.35 3.16 1.72", "H 3.01 3.12 2.34", "H 3.31 -0.61 2.37", "H 4.15 0.90 2.78", "H 3.88 0.47 1.08", "C -0.57 -2.26 1.91", "N -1.09 -1.37 0.89", "C -2.52 -1.55 0.72", "H -0.72 -3.31 1.64", "H 0.50 -2.09 2.05", "H -1.07 -2.09 2.87", "H -3.06 -1.34 1.65", "H -2.75 -2.59 0.44", "H -2.90 -0.90 -0.06", "C 0.66 -0.57 -2.95", "H -0.19 0.09 -3.08", "H 0.44 -1.53 -3.42", "H 1.51 -0.13 -3.49", "H 2.52 -1.47 -0.31", "H 2.92 -1.40 -2.04", "H 1.83 -2.66 -1.43", "H 2.07 -3.48 -3.45", "H -0.14 5.41 -1.35", "H -1.31 -3.88 -0.84", "H -3.33 5.87 -3.02", "H -2.64 -0.10 -2.25", "H 3.32 0.86 -1.53", "H 1.19 2.29 -2.61", "H -0.10 -3.87 -2.12", "H 3.28 -0.68 -5.07", "H -1.24 -2.54 -1.97", "H -2.60 0.12 -3.99", "H -5.34 2.19 -2.56", "H -5.76 -0.17 -0.91", "O -0.29 1.59 -5.18", "H 1.33 3.86 -3.41", "H -1.60 6.27 -1.81", "H 4.57 1.97 -0.98", "H 1.72 3.69 -1.69", "H -4.66 2.11 -4.18", "C 1.79 3.20 -2.66", "H -4.20 -3.87 -1.55", "C -3.09 -0.43 -3.19", "H -0.67 2.47 -5.09", "H 0.67 -4.29 -4.15"]}, "run_times": ["the ground state of a slab in VASP, in PBEsol and then r²SCAN and then HSE06, with its answer to a field (207 atoms): 3,155 s on 16 vCPUs (AMD EPYC).", "a core hole of a slab in VASP, in PBEsol and then r²SCAN and then HSE06, 6 runs (207 atoms): 1,633 to 2,062 s each on 16 vCPUs (AMD EPYC, Intel Xeon)."]}